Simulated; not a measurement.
{"formula": "Y5Si4", "space_group": "Pnma", "property": "shifts of the vibrations at Γ with pressure", "method": {"name": "harmonic modes at Γ, from force constants by displacements in r²SCAN, in cells with 2% less and more volume, with the shape and atoms relaxed, in the same magnetic order", "program": "The DFT code, with our own scripts for the modes and their slopes", "known_error": "In our only test on a metal, Sb, the slope was nearly twice the measured one, while in 14 insulators without moments, half of 62 measured slopes, all under 10 cm⁻¹ per GPa, were met within 0.4."}, "notes": ["A Grüneisen parameter is −d ln ν/d ln V, and a slope is that times the frequency over the bulk modulus, both at zero pressure and 0 K.", "In our tests, two codes' Grüneisen parameters differed by up to 0.15 for lines above 170 cm⁻¹, and mostly by up to 0.4 for those from 90 to 150, and none under 90 was compared. For a line near 90 cm⁻¹ that pressure softens fast, they were −5.9 and −4.4.", "In our tests on 20 non-magnetic metals in r²SCAN, 1.5 times the k-points along each axis changed the highest line's Grüneisen parameter by 3% or less in 18, and by 10 and 14% in the other two.", "The k-points can move a metal's low modes far: in our tests a denser mesh raised one by half in one metal, and made a large imaginary one real in another."], "caution": "Some of these results are doubtful; see the notes after them.", "structure": {"cell": {"a": 7.468, "b": 14.657, "c": 7.683}, "sites": [["Y", "4c", 0.1411, 0.25, 0.0099], ["Y", "8d", 0.0333, 0.598, 0.6835], ["Y", "8d", 0.1862, 0.622, 0.1788], ["Si", "4c", 0.0173, 0.25, 0.6012], ["Si", "4c", 0.2561, 0.25, 0.375], ["Si", "8d", 0.1406, 0.0416, 0.9743]], "relaxed_in": "r²SCAN", "starting_structure": "a calculated one from the Materials Project"}, "values": {"highest_mode_slope_cm-1_per_GPa": 2.5, "highest_mode_gruneisen_parameter": 0.55, "least_gruneisen_parameter_of_modes_from_50_cm-1": 0.48, "modes": [{"frequency_cm-1": 56, "symmetry": "Ag", "allowed_in": "Raman", "gruneisen_parameter": 1.6, "slope_cm-1_per_GPa": 1.2, "kinetic_energy_and_motion": "Y 85%, Si 15%"}, {"frequency_cm-1": 63, "symmetry": "B2g", "allowed_in": "Raman", "gruneisen_parameter": 2.1, "slope_cm-1_per_GPa": 1.8, "kinetic_energy_and_motion": "Y 85%"}, {"frequency_cm-1": 85, "symmetry": "B2u", "allowed_in": "infrared", "gruneisen_parameter": 0.8, "slope_cm-1_per_GPa": 0.9, "kinetic_energy_and_motion": "Y 85%, Si 15%"}, {"frequency_cm-1": 87, "symmetry": "Au", "allowed_in": "neither Raman nor infrared", "gruneisen_parameter": 1.1, "slope_cm-1_per_GPa": 1.2, "kinetic_energy_and_motion": "Y 89%"}, {"frequency_cm-1": 87, "symmetry": "B3u", "allowed_in": "infrared", "gruneisen_parameter": 1.0, "slope_cm-1_per_GPa": 1.1, "kinetic_energy_and_motion": "Y 91%"}, {"frequency_cm-1": 87, "symmetry": "B1u", "allowed_in": "infrared", "gruneisen_parameter": 1.7, "slope_cm-1_per_GPa": 1.9, "kinetic_energy_and_motion": "Y 91%"}, {"frequency_cm-1": 88, "symmetry": "B1g", "allowed_in": "Raman", "gruneisen_parameter": 1.8, "slope_cm-1_per_GPa": 2.1, "kinetic_energy_and_motion": "Y 97%"}, {"frequency_cm-1": 93, "symmetry": "Au", "allowed_in": "neither Raman nor infrared", "gruneisen_parameter": 1.0, "slope_cm-1_per_GPa": 1.2, "kinetic_energy_and_motion": "Y 79%, Si 21%"}, {"frequency_cm-1": 95, "symmetry": "B2u", "allowed_in": "infrared", "gruneisen_parameter": 0.8, "slope_cm-1_per_GPa": 1.0, "kinetic_energy_and_motion": "Y 82%, Si 18%"}, {"frequency_cm-1": 96, "symmetry": "B3g", "allowed_in": "Raman", "gruneisen_parameter": 1.4, "slope_cm-1_per_GPa": 1.8, "kinetic_energy_and_motion": "Y 94%"}, {"frequency_cm-1": 99, "symmetry": "Ag", "allowed_in": "Raman", "gruneisen_parameter": 1.3, "slope_cm-1_per_GPa": 1.7, "kinetic_energy_and_motion": "Y 95%"}, {"frequency_cm-1": 104, "symmetry": "B2g", "allowed_in": "Raman", "gruneisen_parameter": 1.6, "slope_cm-1_per_GPa": 2.1, "kinetic_energy_and_motion": "Y 96%"}, {"frequency_cm-1": 108, "symmetry": "Au", "allowed_in": "neither Raman nor infrared", "gruneisen_parameter": 1.2, "slope_cm-1_per_GPa": 1.6, "kinetic_energy_and_motion": "Y 88%"}, {"frequency_cm-1": 109, "symmetry": "B3u", "allowed_in": "infrared", "gruneisen_parameter": 1.7, "slope_cm-1_per_GPa": 2.4, "kinetic_energy_and_motion": "Y 91%"}, {"frequency_cm-1": 110, "symmetry": "B1u", "allowed_in": "infrared", "gruneisen_parameter": 1.2, "slope_cm-1_per_GPa": 1.7, "kinetic_energy_and_motion": "Y 94%"}, {"frequency_cm-1": 113, "symmetry": "Ag", "allowed_in": "Raman", "gruneisen_parameter": 1.4, "slope_cm-1_per_GPa": 2.1, "kinetic_energy_and_motion": "Y 96%"}, {"frequency_cm-1": 113, "symmetry": "B3g", "allowed_in": "Raman", "gruneisen_parameter": 1.2, "slope_cm-1_per_GPa": 1.8, "kinetic_energy_and_motion": "Y 91%"}, {"frequency_cm-1": 114, "symmetry": "B1g", "allowed_in": "Raman", "gruneisen_parameter": 1.4, "slope_cm-1_per_GPa": 2.0, "kinetic_energy_and_motion": "Y 92%"}, {"frequency_cm-1": 116, "symmetry": "B2g", "allowed_in": "Raman", "gruneisen_parameter": 1.3, "slope_cm-1_per_GPa": 1.9, "kinetic_energy_and_motion": "Y 94%"}, {"frequency_cm-1": 117, "symmetry": "B3u", "allowed_in": "infrared", "gruneisen_parameter": 1.3, "slope_cm-1_per_GPa": 2.0, "kinetic_energy_and_motion": "Y 90%"}, {"frequency_cm-1": 118, "symmetry": "Ag", "allowed_in": "Raman", "gruneisen_parameter": 1.6, "slope_cm-1_per_GPa": 2.4, "kinetic_energy_and_motion": "Y 96%"}, {"frequency_cm-1": 120, "symmetry": "Au", "allowed_in": "neither Raman nor infrared", "gruneisen_parameter": 1.0, "slope_cm-1_per_GPa": 1.6, "kinetic_energy_and_motion": "Y 100%"}, {"frequency_cm-1": 122, "symmetry": "B1u", "allowed_in": "infrared", "gruneisen_parameter": 0.9, "slope_cm-1_per_GPa": 1.5, "kinetic_energy_and_motion": "Y 79%, Si 21%"}, {"frequency_cm-1": 122, "symmetry": "B3g", "allowed_in": "Raman", "gruneisen_parameter": 1.0, "slope_cm-1_per_GPa": 1.5, "kinetic_energy_and_motion": "Y 99%"}, {"frequency_cm-1": 123, "symmetry": "B3u", "allowed_in": "infrared", "gruneisen_parameter": 1.5, "slope_cm-1_per_GPa": 2.4, "kinetic_energy_and_motion": "Y 93%"}, {"frequency_cm-1": 124, "symmetry": "B1g", "allowed_in": "Raman", "gruneisen_parameter": 1.4, "slope_cm-1_per_GPa": 2.2, "kinetic_energy_and_motion": "Y 97%"}, {"frequency_cm-1": 126, "symmetry": "B2u", "allowed_in": "infrared", "gruneisen_parameter": 1.3, "slope_cm-1_per_GPa": 2.1, "kinetic_energy_and_motion": "Y 93%"}, {"frequency_cm-1": 128, "symmetry": "B2g", "allowed_in": "Raman", "gruneisen_parameter": 1.6, "slope_cm-1_per_GPa": 2.6, "kinetic_energy_and_motion": "Y 98%"}, {"frequency_cm-1": 129, "symmetry": "B1g", "allowed_in": "Raman", "gruneisen_parameter": 1.5, "slope_cm-1_per_GPa": 2.5, "kinetic_energy_and_motion": "Y 95%"}, {"frequency_cm-1": 131, "symmetry": "B3g", "allowed_in": "Raman", "gruneisen_parameter": 1.9, "slope_cm-1_per_GPa": 3.3, "kinetic_energy_and_motion": "Y 99%"}, {"frequency_cm-1": 131, "symmetry": "B2u", "allowed_in": "infrared", "gruneisen_parameter": 1.2, "slope_cm-1_per_GPa": 2.1, "kinetic_energy_and_motion": "Y 95%"}, {"frequency_cm-1": 132, "symmetry": "B1u", "allowed_in": "infrared", "gruneisen_parameter": 1.3, "slope_cm-1_per_GPa": 2.2, "kinetic_energy_and_motion": "Y 86%"}, {"frequency_cm-1": 133, "symmetry": "Au", "allowed_in": "neither Raman nor infrared", "gruneisen_parameter": 1.6, "slope_cm-1_per_GPa": 2.7, "kinetic_energy_and_motion": "Y 99%"}, {"frequency_cm-1": 135, "symmetry": "B3g", "allowed_in": "Raman", "gruneisen_parameter": 0.7, "slope_cm-1_per_GPa": 1.3, "kinetic_energy_and_motion": "Y 90%"}, {"frequency_cm-1": 136, "symmetry": "Au", "allowed_in": "neither Raman nor infrared", "gruneisen_parameter": 1.1, "slope_cm-1_per_GPa": 1.9, "kinetic_energy_and_motion": "Y 80%, Si 20%"}, {"frequency_cm-1": 136, "symmetry": "B1g", "allowed_in": "Raman", "gruneisen_parameter": 1.4, "slope_cm-1_per_GPa": 2.5, "kinetic_energy_and_motion": "Y 94%"}, {"frequency_cm-1": 137, "symmetry": "B3u", "allowed_in": "infrared", "gruneisen_parameter": 0.5, "slope_cm-1_per_GPa": 0.9, "kinetic_energy_and_motion": "Y 85%"}, {"frequency_cm-1": 137, "symmetry": "Ag", "allowed_in": "Raman", "gruneisen_parameter": 1.2, "slope_cm-1_per_GPa": 2.1, "kinetic_energy_and_motion": "Y 92%"}, {"frequency_cm-1": 144, "symmetry": "B2g", "allowed_in": "Raman", "gruneisen_parameter": 1.3, "slope_cm-1_per_GPa": 2.5, "kinetic_energy_and_motion": "Y 97%"}, {"frequency_cm-1": 144, "symmetry": "Ag", "allowed_in": "Raman", "gruneisen_parameter": 1.3, "slope_cm-1_per_GPa": 2.3, "kinetic_energy_and_motion": "Y 97%"}, {"frequency_cm-1": 144, "symmetry": "B3u", "allowed_in": "infrared", "gruneisen_parameter": 1.2, "slope_cm-1_per_GPa": 2.3, "kinetic_energy_and_motion": "Y 98%"}, {"frequency_cm-1": 146, "symmetry": "B1g", "allowed_in": "Raman", "gruneisen_parameter": 0.6, "slope_cm-1_per_GPa": 1.1, "kinetic_energy_and_motion": "Y 92%"}, {"frequency_cm-1": 146, "symmetry": "B1u", "allowed_in": "infrared", "gruneisen_parameter": 1.2, "slope_cm-1_per_GPa": 2.2, "kinetic_energy_and_motion": "Y 92%"}, {"frequency_cm-1": 146, "symmetry": "B2g", "allowed_in": "Raman", "gruneisen_parameter": 0.6, "slope_cm-1_per_GPa": 1.1, "kinetic_energy_and_motion": "Y 85%, Si 15%"}, {"frequency_cm-1": 146, "symmetry": "B3g", "allowed_in": "Raman", "gruneisen_parameter": 1.0, "slope_cm-1_per_GPa": 1.9, "kinetic_energy_and_motion": "Y 93%"}, {"frequency_cm-1": 148, "symmetry": "B2u", "allowed_in": "infrared", "gruneisen_parameter": 1.2, "slope_cm-1_per_GPa": 2.3, "kinetic_energy_and_motion": "Y 98%"}, {"frequency_cm-1": 149, "symmetry": "B1u", "allowed_in": "infrared", "gruneisen_parameter": 1.1, "slope_cm-1_per_GPa": 2.1, "kinetic_energy_and_motion": "Y 93%"}, {"frequency_cm-1": 153, "symmetry": "B3u", "allowed_in": "infrared", "gruneisen_parameter": 1.0, "slope_cm-1_per_GPa": 1.9, "kinetic_energy_and_motion": "Y 75%, Si 25%"}, {"frequency_cm-1": 153, "symmetry": "B2u", "allowed_in": "infrared", "gruneisen_parameter": 0.9, "slope_cm-1_per_GPa": 1.7, "kinetic_energy_and_motion": "Y 95%"}, {"frequency_cm-1": 154, "symmetry": "Ag", "allowed_in": "Raman", "gruneisen_parameter": 1.2, "slope_cm-1_per_GPa": 2.4, "kinetic_energy_and_motion": "Y 86%"}, {"frequency_cm-1": 158, "symmetry": "B2g", "allowed_in": "Raman", "gruneisen_parameter": 1.0, "slope_cm-1_per_GPa": 2.1, "kinetic_energy_and_motion": "Y 93%"}, {"frequency_cm-1": 158, "symmetry": "B1g", "allowed_in": "Raman", "gruneisen_parameter": 0.8, "slope_cm-1_per_GPa": 1.7, "kinetic_energy_and_motion": "Y 94%"}, {"frequency_cm-1": 159, "symmetry": "B1u", "allowed_in": "infrared", "gruneisen_parameter": 1.0, "slope_cm-1_per_GPa": 2.1, "kinetic_energy_and_motion": "Y 86%"}, {"frequency_cm-1": 161, "symmetry": "Au", "allowed_in": "neither Raman nor infrared", "gruneisen_parameter": 0.9, "slope_cm-1_per_GPa": 1.9, "kinetic_energy_and_motion": "Y 86%"}, {"frequency_cm-1": 172, "symmetry": "Ag", "allowed_in": "Raman", "gruneisen_parameter": 1.06, "slope_cm-1_per_GPa": 2.4, "kinetic_energy_and_motion": "Y 85%"}, {"frequency_cm-1": 178, "symmetry": "B2g", "allowed_in": "Raman", "gruneisen_parameter": 1.2, "slope_cm-1_per_GPa": 2.8, "kinetic_energy_and_motion": "Y 89%"}, {"frequency_cm-1": 182, "symmetry": "B3g", "allowed_in": "Raman", "gruneisen_parameter": 1.3, "slope_cm-1_per_GPa": 3.0, "kinetic_energy_and_motion": "Y 98%"}, {"frequency_cm-1": 204, "symmetry": "B2g", "allowed_in": "Raman", "gruneisen_parameter": 1.47, "slope_cm-1_per_GPa": 3.9, "kinetic_energy_and_motion": "Si 86%; stretches Y–Si"}, {"frequency_cm-1": 205, "symmetry": "B1u", "allowed_in": "infrared", "gruneisen_parameter": 1.59, "slope_cm-1_per_GPa": 4.2, "kinetic_energy_and_motion": "Si 81%, Y 19%; shifts Si₂ groups"}, {"frequency_cm-1": 206, "symmetry": "B1g", "allowed_in": "Raman", "gruneisen_parameter": 1.47, "slope_cm-1_per_GPa": 3.9, "kinetic_energy_and_motion": "Si 92%; turns Si₂ groups"}, {"frequency_cm-1": 208, "symmetry": "Ag", "allowed_in": "Raman", "gruneisen_parameter": 1.38, "slope_cm-1_per_GPa": 3.7, "kinetic_energy_and_motion": "Si 91%; turns Si₂ groups"}, {"frequency_cm-1": 211, "symmetry": "B2u", "allowed_in": "infrared", "gruneisen_parameter": 1.43, "slope_cm-1_per_GPa": 3.9, "kinetic_energy_and_motion": "Si 84%, Y 16%; shifts Si₂ groups"}, {"frequency_cm-1": 212, "symmetry": "B3g", "allowed_in": "Raman", "gruneisen_parameter": 1.23, "slope_cm-1_per_GPa": 3.4, "kinetic_energy_and_motion": "Si 90%; turns Si₂ groups"}, {"frequency_cm-1": 212, "symmetry": "B3u", "allowed_in": "infrared", "gruneisen_parameter": 1.41, "slope_cm-1_per_GPa": 3.9, "kinetic_energy_and_motion": "Si 89%; shifts Si₂ groups"}, {"frequency_cm-1": 214, "symmetry": "B1u", "allowed_in": "infrared", "gruneisen_parameter": 1.33, "slope_cm-1_per_GPa": 3.7, "kinetic_energy_and_motion": "Si 80%, Y 20%; shifts Si₂ groups"}, {"frequency_cm-1": 215, "symmetry": "Au", "allowed_in": "neither Raman nor infrared", "gruneisen_parameter": 1.32, "slope_cm-1_per_GPa": 3.7, "kinetic_energy_and_motion": "Si 70%, Y 30%; shifts Si₂ groups"}, {"frequency_cm-1": 217, "symmetry": "Ag", "allowed_in": "Raman", "gruneisen_parameter": 1.43, "slope_cm-1_per_GPa": 4.0, "kinetic_energy_and_motion": "Si 79%, Y 21%; stretches Y–Si"}, {"frequency_cm-1": 218, "symmetry": "Au", "allowed_in": "neither Raman nor infrared", "gruneisen_parameter": 1.35, "slope_cm-1_per_GPa": 3.8, "kinetic_energy_and_motion": "Si 90%; shifts Si₂ groups"}, {"frequency_cm-1": 219, "symmetry": "B2g", "allowed_in": "Raman", "gruneisen_parameter": 1.26, "slope_cm-1_per_GPa": 3.5, "kinetic_energy_and_motion": "Si 88%; turns Si₂ groups"}, {"frequency_cm-1": 220, "symmetry": "B1u", "allowed_in": "infrared", "gruneisen_parameter": 1.35, "slope_cm-1_per_GPa": 3.8, "kinetic_energy_and_motion": "Si 83%, Y 17%; shifts Si₂ groups"}, {"frequency_cm-1": 221, "symmetry": "B3u", "allowed_in": "infrared", "gruneisen_parameter": 1.53, "slope_cm-1_per_GPa": 4.4, "kinetic_energy_and_motion": "Si 89%; shifts Si₂ groups"}, {"frequency_cm-1": 226, "symmetry": "Au", "allowed_in": "neither Raman nor infrared", "gruneisen_parameter": 1.22, "slope_cm-1_per_GPa": 3.6, "kinetic_energy_and_motion": "Si 87%; shifts Si₂ groups"}, {"frequency_cm-1": 226, "symmetry": "B3g", "allowed_in": "Raman", "gruneisen_parameter": 1.16, "slope_cm-1_per_GPa": 3.4, "kinetic_energy_and_motion": "Si 91%; stretches Y–Si"}, {"frequency_cm-1": 230, "symmetry": "B2u", "allowed_in": "infrared", "gruneisen_parameter": 1.3, "slope_cm-1_per_GPa": 3.9, "kinetic_energy_and_motion": "Si 80%, Y 20%; shifts Si₂ groups"}, {"frequency_cm-1": 233, "symmetry": "B3u", "allowed_in": "infrared", "gruneisen_parameter": 1.32, "slope_cm-1_per_GPa": 4.0, "kinetic_energy_and_motion": "Si 66%, Y 34%; shifts Si₂ groups"}, {"frequency_cm-1": 234, "symmetry": "B1g", "allowed_in": "Raman", "gruneisen_parameter": 1.07, "slope_cm-1_per_GPa": 3.2, "kinetic_energy_and_motion": "Si 90%; turns Si₂ groups"}, {"frequency_cm-1": 240, "symmetry": "B3g", "allowed_in": "Raman", "gruneisen_parameter": 1.53, "slope_cm-1_per_GPa": 4.7, "kinetic_energy_and_motion": "Si 92%; turns Si₂ groups"}, {"frequency_cm-1": 242, "symmetry": "B2u", "allowed_in": "infrared", "gruneisen_parameter": 1.04, "slope_cm-1_per_GPa": 3.2, "kinetic_energy_and_motion": "Si 90%; shifts Si₂ groups"}, {"frequency_cm-1": 244, "symmetry": "B1g", "allowed_in": "Raman", "gruneisen_parameter": 1.62, "slope_cm-1_per_GPa": 5.1, "kinetic_energy_and_motion": "Si 87%; stretches Y–Si"}, {"frequency_cm-1": 244, "symmetry": "Au", "allowed_in": "neither Raman nor infrared", "gruneisen_parameter": 1.57, "slope_cm-1_per_GPa": 5.0, "kinetic_energy_and_motion": "Si 91%; turns Si₂ groups"}, {"frequency_cm-1": 247, "symmetry": "B3u", "allowed_in": "infrared", "gruneisen_parameter": 2.12, "slope_cm-1_per_GPa": 6.8, "kinetic_energy_and_motion": "Si 83%, Y 17%; shifts Si₂ groups"}, {"frequency_cm-1": 248, "symmetry": "Ag", "allowed_in": "Raman", "gruneisen_parameter": 2.2, "slope_cm-1_per_GPa": 7.0, "kinetic_energy_and_motion": "Si 84%, Y 16%; shifts Si₂ groups"}, {"frequency_cm-1": 248, "symmetry": "B2u", "allowed_in": "infrared", "gruneisen_parameter": 1.62, "slope_cm-1_per_GPa": 5.2, "kinetic_energy_and_motion": "Si 85%; stretches Y–Si"}, {"frequency_cm-1": 256, "symmetry": "B1u", "allowed_in": "infrared", "gruneisen_parameter": 2.07, "slope_cm-1_per_GPa": 6.8, "kinetic_energy_and_motion": "Si 89%; shifts Si₂ groups"}, {"frequency_cm-1": 257, "symmetry": "B2g", "allowed_in": "Raman", "gruneisen_parameter": 2.09, "slope_cm-1_per_GPa": 7.0, "kinetic_energy_and_motion": "Si 84%, Y 16%; shifts Si₂ groups"}, {"frequency_cm-1": 267, "symmetry": "B2g", "allowed_in": "Raman", "gruneisen_parameter": 1.64, "slope_cm-1_per_GPa": 5.7, "kinetic_energy_and_motion": "Si 92%; stretches Y–Si"}, {"frequency_cm-1": 268, "symmetry": "B1u", "allowed_in": "infrared", "gruneisen_parameter": 1.63, "slope_cm-1_per_GPa": 5.6, "kinetic_energy_and_motion": "Si 91%; stretches Y–Si"}, {"frequency_cm-1": 268, "symmetry": "Ag", "allowed_in": "Raman", "gruneisen_parameter": 1.4, "slope_cm-1_per_GPa": 4.9, "kinetic_energy_and_motion": "Si 96%; turns Si₂ groups"}, {"frequency_cm-1": 272, "symmetry": "B1g", "allowed_in": "Raman", "gruneisen_parameter": 1.27, "slope_cm-1_per_GPa": 4.5, "kinetic_energy_and_motion": "Si 96%; turns Si₂ groups"}, {"frequency_cm-1": 273, "symmetry": "B3u", "allowed_in": "infrared", "gruneisen_parameter": 1.56, "slope_cm-1_per_GPa": 5.5, "kinetic_energy_and_motion": "Si 93%; turns Si₂ groups"}, {"frequency_cm-1": 274, "symmetry": "Ag", "allowed_in": "Raman", "gruneisen_parameter": 1.49, "slope_cm-1_per_GPa": 5.3, "kinetic_energy_and_motion": "Si 93%; turns Si₂ groups"}, {"frequency_cm-1": 275, "symmetry": "B2g", "allowed_in": "Raman", "gruneisen_parameter": 1.23, "slope_cm-1_per_GPa": 4.4, "kinetic_energy_and_motion": "Si 94%; turns Si₂ groups"}, {"frequency_cm-1": 279, "symmetry": "B3g", "allowed_in": "Raman", "gruneisen_parameter": 1.27, "slope_cm-1_per_GPa": 4.6, "kinetic_energy_and_motion": "Si 93%; turns Si₂ groups"}, {"frequency_cm-1": 294, "symmetry": "B3u", "allowed_in": "infrared", "gruneisen_parameter": 1.87, "slope_cm-1_per_GPa": 7.1, "kinetic_energy_and_motion": "Si 93%; shifts Si₂ groups"}, {"frequency_cm-1": 297, "symmetry": "Au", "allowed_in": "neither Raman nor infrared", "gruneisen_parameter": 1.63, "slope_cm-1_per_GPa": 6.3, "kinetic_energy_and_motion": "Si 81%, Y 19%; shifts Si₂ groups"}, {"frequency_cm-1": 298, "symmetry": "B1u", "allowed_in": "infrared", "gruneisen_parameter": 1.58, "slope_cm-1_per_GPa": 6.1, "kinetic_energy_and_motion": "Si 84%, Y 16%; shifts Si₂ groups"}, {"frequency_cm-1": 302, "symmetry": "B2u", "allowed_in": "infrared", "gruneisen_parameter": 1.52, "slope_cm-1_per_GPa": 5.9, "kinetic_energy_and_motion": "Si 90%; shifts Si₂ groups"}, {"frequency_cm-1": 302, "symmetry": "Ag", "allowed_in": "Raman", "gruneisen_parameter": 2.41, "slope_cm-1_per_GPa": 9.4, "kinetic_energy_and_motion": "Si 94%; stretches Si–Si"}, {"frequency_cm-1": 309, "symmetry": "B2g", "allowed_in": "Raman", "gruneisen_parameter": 2.26, "slope_cm-1_per_GPa": 9.0, "kinetic_energy_and_motion": "Si 95%; stretches Si–Si"}, {"frequency_cm-1": 310, "symmetry": "B1u", "allowed_in": "infrared", "gruneisen_parameter": 2.23, "slope_cm-1_per_GPa": 9.0, "kinetic_energy_and_motion": "Si 94%; stretches Si–Si"}, {"frequency_cm-1": 315, "symmetry": "B3u", "allowed_in": "infrared", "gruneisen_parameter": 1.89, "slope_cm-1_per_GPa": 7.7, "kinetic_energy_and_motion": "Si 92%; stretches Y–Si"}, {"frequency_cm-1": 343, "symmetry": "B1g", "allowed_in": "Raman", "gruneisen_parameter": 0.53, "slope_cm-1_per_GPa": 2.3, "kinetic_energy_and_motion": "Si 96%; stretches Si–Si"}, {"frequency_cm-1": 344, "symmetry": "Ag", "allowed_in": "Raman", "gruneisen_parameter": 0.48, "slope_cm-1_per_GPa": 2.1, "kinetic_energy_and_motion": "Si 96%; stretches Si–Si"}, {"frequency_cm-1": 349, "symmetry": "B3g", "allowed_in": "Raman", "gruneisen_parameter": 0.59, "slope_cm-1_per_GPa": 2.6, "kinetic_energy_and_motion": "Si 97%; stretches Si–Si"}, {"frequency_cm-1": 351, "symmetry": "B2g", "allowed_in": "Raman", "gruneisen_parameter": 0.55, "slope_cm-1_per_GPa": 2.5, "kinetic_energy_and_motion": "Si 98%; stretches Si–Si"}], "bulk_modulus_GPa": 77, "percent_change_of_axes_for_1_percent_of_volume": {"a": 0.42, "b": 0.33, "c": 0.26}}, "ground_state": {"method": "r²SCAN", "program": "dft", "energy_above_hull_meV_per_atom": 12, "magnetic_order": "ferromagnetic", "kind_of_order_is_decided_in_this_method": false}, "notes_on_the_results": {"notes": ["If it's really a metal, free electrons largely hide the infrared lines.", "A separate calculation of its harmonic spectrum, by frozen waves, found no imaginary mode at its own wavevectors.", "The remaining notes are on the crystal's structure and ground state.", "The magnetic order is undecided, since the lowest states are too close to rank with confidence. DFT often gives a metal weak moments that the real one lacks, so this one's may not be real."]}, "run_times": {"this_property": ["r²SCAN relaxation in a fixed cell, 6 runs (36 atoms, 120 k-points, spin-polarised): from 2.2 min (3 steps) to 3.9 min (4 steps) on 16 vCPUs (AMD EPYC), summing to 19 min.", "r²SCAN finite-difference Γ-point phonons with their ground state, 3 runs (36 atoms, 120 k-points, spin-polarised): 2.3 to 2.5 h each on 16 vCPUs (AMD EPYC), summing to 7.2 h.", "Together these used 121 vCPU-hours."]}}